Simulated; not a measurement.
{"formula": "Sc5Co4Si10", "space_group": "P4/mbm", "property": "electric field gradients and quadrupole couplings", "method": {"name": "r²SCAN", "program": "dft", "known_error": "In our tests on 74 crystals, 83 quadrupole couplings of various elements lay typically 10% from the measured ones, and within 25% four times in five, though small ones can be far off."}, "notes": ["The gradients are for atoms at rest. Vzz is the tensor's principal value of largest size. A coupling is the size of eQVzz/h, for the isotope's tabulated quadrupole moment Q (Stone, IAEA, INDC(NDS)-0833, 2021). A site's number counts its element's sites in the structure's order.", "The remaining notes are on the crystal's structure and ground state.", "r²SCAN puts the magnetic metals Cr, Fe and Co too low in energy beside many of their compounds, so one that has been made can seem unstable, most of all where that element is among its competing phases."], "caution": "Some of these results are doubtful; see the notes after them.", "values": {"sites": {"Sc1": {"Vzz_1e21_V_per_m2": 1.46, "asymmetry": 0.0, "Vzz_axis": "along c", "isotope": "45Sc", "quadrupole_coupling_size_MHz": 7.78, "highest_NQR_line_MHz": 1.67}, "Sc2": {"Vzz_1e21_V_per_m2": -1.15, "asymmetry": 0.29, "Vzz_axis": "at right angles to c", "isotope": "45Sc", "quadrupole_coupling_size_MHz": 6.13, "highest_NQR_line_MHz": 1.3}, "Sc3": {"Vzz_1e21_V_per_m2": 1.71, "asymmetry": 0.2, "Vzz_axis": "at right angles to c", "isotope": "45Sc", "quadrupole_coupling_size_MHz": 9.07, "highest_NQR_line_MHz": 1.94}, "Co": {"Vzz_1e21_V_per_m2": 2.36, "asymmetry": 0.08, "isotope": "59Co", "quadrupole_coupling_size_MHz": 24.0, "highest_NQR_line_MHz": 5.14}, "Si1": {"Vzz_1e21_V_per_m2": -1.67, "asymmetry": 0.7}, "Si2": {"Vzz_1e21_V_per_m2": -5.0, "asymmetry": 0.01}, "Si3": {"Vzz_1e21_V_per_m2": 7.26, "asymmetry": 0.37}}}, "structure": {"cell": {"a": 11.944, "c": 3.917}, "sites": [["Sc", "2a", 0, 0, 0], ["Sc", "4h", 0.1114, 0.6114, 0.5], ["Sc", "4h", 0.3233, 0.8233, 0.5], ["Co", "8i", 0.0251, 0.2455, 0], ["Si", "4g", 0.4314, 0.9314, 0], ["Si", "8i", 0.1558, 0.8015, 0], ["Si", "8j", 0.0009, 0.1652, 0.5]], "relaxed_in": "r²SCAN", "starting_structure": "a measured one from the Crystallography Open Database"}, "ground_state": {"method": "r²SCAN", "program": "dft", "energy_above_hull_meV_per_atom": 11, "magnetic_order": "none"}, "notes_on_the_results": {"notes": ["At Co, Si1, Si2 and Si3, a coarser mesh of k-points may change the gradient by up to a quarter, or by 0.04 × 10²¹ V/m² where it is small."]}, "run_times": {"this_property": ["r²SCAN single point with electric field gradients, 2 runs (38 atoms): 17 s (108 k-points) and 24 s (162 k-points) on 16 vCPUs (AMD EPYC)."]}}